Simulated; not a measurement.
{"formula": "MgIn2S4", "space_group": "Fd-3m", "property": "Seebeck coefficient against doping and temperature", "of": {"carriers": "holes"}, "method": {"name": "Boltzmann equation at a constant relaxation time, on HSE06's bands with spin–orbit coupling, as our own script fitted them to its levels and r²SCAN's", "program": "The DFT code and BoltzTraP2 26.3.1"}, "notes": ["BoltzTraP2 interpolated the bands from 100 k-points that symmetry leaves distinct, and misses further points near the edges by about 2 meV.", "Each mass is that of one parabolic band with as many holes and the same conductivity or Seebeck coefficient.", "While one sign of carrier conducts, the coefficient depends on how the relaxation time changes with energy, and not on its length. The second set of values has scattering in proportion to the density of states, which in doped crystals missed measurements by more, nearly always falling short, and sometimes had the wrong sign.", "Doping only moves the Fermi level in the static crystal's bands, which is crude at 10²¹ per cm³. Phonon drag and polarons are left out, and whether the crystal can be so doped or so heated isn't calculated.", "The remaining notes are on the crystal's structure and ground state.", "The gap in r²SCAN is typically 20 to 30% too narrow, by our tests."], "caution": "Some of these results are doubtful; see the notes after them.", "values": {"net_doping_per_cm3": [1e+18, 1e+19, 1e+20, 1e+21], "seebeck_coefficient_microvolt_per_K": {"300 K": [756, 559, 365, 184], "600 K": [830, 631, 433, 236], "900 K": [857, 659, 460, 261]}, "seebeck_coefficient_with_scattering_by_density_of_states_microvolt_per_K": {"300 K": [601, 404, 217, 98], "600 K": [775, 577, 382, 211], "900 K": [841, 643, 446, 256]}, "conductivity_over_relaxation_time_1e18_per_ohm_m_s": {"300 K": [0.015, 0.15, 1.4, 13], "600 K": [0.011, 0.11, 1.1, 11], "900 K": [0.0099, 0.099, 0.99, 9.7]}, "fermi_level_below_the_valence_band_top_eV": {"300 K": [-0.14, -0.08, -0.02, 0.04], "600 K": [-0.37, -0.25, -0.13, 0.0], "900 K": [-0.6, -0.42, -0.24, -0.06]}, "conductivity_mass_in_electron_masses": {"300 K": [1.9, 1.9, 2.0, 2.2], "600 K": [2.5, 2.5, 2.6, 2.7], "900 K": [2.8, 2.8, 2.8, 2.9]}, "seebeck_mass_in_electron_masses": {"300 K": [7.7, 7.7, 7.9, 8.3], "600 K": [6.8, 6.8, 6.7, 6.5], "900 K": [5.6, 5.6, 5.5, 5.3]}, "highest_power_factor_over_relaxation_time_1e10_W_per_m_K2_s": {"300 K": 43, "600 K": 59, "900 K": 66}, "doping_at_that_power_factor_per_cm3": {"300 K": 1e+21, "600 K": 1e+21, "900 K": 1e+21}, "seebeck_coefficient_at_that_power_factor_microvolt_per_K": {"300 K": 184, "600 K": 236, "900 K": 261}, "gap_of_these_bands_eV": 2.73}, "structure": {"origin_choice": 2, "cell": {"a": 10.8}, "sites": [["Mg", "8a", 0.125, 0.125, 0.125], ["In", "16d", 0.5, 0.5, 0.5], ["S", "32e", 0.257, 0.257, 0.257]], "relaxed_in": "r²SCAN", "starting_structure": "a calculated one from the Materials Project"}, "ground_state": {"method": "r²SCAN", "program": "dft", "energy_above_hull_meV_per_atom": 0, "magnetic_order": "none"}, "notes_on_the_results": {"notes": ["The bands are r²SCAN's, corrected by a fit to HSE06's own levels at 33 k-points. Near the edges the fit misses a point that is left out of it by about 1 meV, on average.", "The bands have a gap of 2.73 eV, against a gap of 2.19 eV in r²SCAN with spin–orbit coupling.", "Within 0.3 eV of their top, the valence bands have maxima at Γ (one valley, shared by 2 bands), at Γ (one valley, 0.04 eV lower) and at Γ (one valley, shared by 2 bands, 0.18 eV lower).", "The highest power factor is sought among the dopings of 10¹⁷ to 10²¹ per cm³ that give the coefficient the carriers' own sign, and leave the Fermi level within 0.5 eV of the gap. At 300, 600 and 900 K it is still rising at one of those limits.", "The remaining notes are on the crystal's structure and ground state.", "Only estimates put some other structures of this formula higher, so one may still be lower. They rest partly on a stored DFT result in the DFT code's r²SCAN+rVV10, shifted by a fit to the scale of the DFT code's r²SCAN, and partly on a structure that a learned potential relaxed, and DFT didn't."], "on_the_method": {"known_error": "In our only tests with gaps over 1 eV in r²SCAN, on three oxides and TiCoSb, whose gaps reach 2.2 eV, it fell short of all 14 measured coefficients, typically by a third."}}, "run_times": {"this_property": ["r²SCAN+SOC single point with band energies, 3 runs (14 atoms, 3×3×3 k-mesh): from 9 s (bands at 10 k-points) to 28 s (bands at 57 k-points) on 16 vCPUs (AMD EPYC), summing to 61 s.", "r²SCAN+SOC single point with band energies (14 atoms, 3×3×3 k-mesh, bands at 3 k-points): 19 s on 4 vCPUs (AMD EPYC).", "Gaussian-process model of a hybrid's correction to the bands, 3 runs: 1 s each on 4 vCPUs (Intel Xeon), summing to 3 s.", "HSE06+SOC single point with band energies, 2 runs (14 atoms, 16 k-points, light settings): 2.5 min (bands at 12 k-points) and 4.3 min (bands at 18 k-points) on 16 vCPUs (AMD EPYC).", "BoltzTraP2, band interpolation and Boltzmann transport (14 atoms, 15 bands, 100 irreducible k-points): 4 s on 4 vCPUs (Intel Xeon).", "BoltzTraP2, band interpolation and search for valleys (14 atoms, 15 bands, 100 irreducible k-points): 2 s on 4 vCPUs (Intel Xeon).", "Together these used 2.1 vCPU-hours."]}}